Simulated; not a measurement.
{"step": "SiBr2I2* → SiBrI2* + Br*", "face": "C54-TiSi₂(131)", "about": "Part of a network of reactions for the thermal atomic layer deposition of TiSi2 on itself. The slab was cut from the crystal at rev-vdW-DF2's lattice (a = 4.805, b = 8.267, c = 8.541 Å), and is 7.5 Å thick, with its lowest 50% of atoms held and Si and Ti outermost. In rev-vdW-DF2 its surface energy is 10% above that of the lowest face that was tried, (111), at chemical potentials midway between those of the film's equilibria with its two neighbouring solids. In rev-vdW-DF2's tests of this slab with Cl, CO and an adatom, a finer k-mesh than the energies' moved an energy of adsorption by up to 0.01 eV (0.8%), a wider cell (where the site was the same) by 0.008 eV (0.5%), and more held layers by 0.01 eV (0.7%), where the percentages are of those energies' mean size. By rev-vdW-DF2's static energies this ending would take up more Si even at the film's Si-poor limit, so a lone fragment here binds to a face that would probably be partly covered. The film is taken to be this form of the crystal, though it may grow in another, or be amorphous.", "method": "Plane-wave PAW DFT in our DFT code. rev-vdW-DF2 made the structures and vibrations, from starts that learned potentials proposed, and r²SCAN+rVV10, optB88-vdW and RPBE are single points on those structures. optB88-vdW is close kin to rev-vdW-DF2, so their agreement shows little, and RPBE has no dispersion, so it binds large fragments too weakly. A star marks what is adsorbed. Each fragment is alone in its cell on a clean face, where a film that grows is crowded and rough. Energies are electronic, with no zero-point energy unless they say so. The slab is Ti24Si48, with its lowest 36 atoms held, in a cell of 1.11 nm² by 25 Å, with a dipole correction. Its k-mesh is 2×2 shifted for structures and 3×3 shifted for energies, which are extrapolated from a Gaussian smearing of 0.2 eV. Each energy had a search for lower electronic states. rev-vdW-DF2's also tested for a magnet, and the other methods have spin only where it found one. Wavenumbers are with the slab held still, so by the reduced mass the stretch of a bond to one of its atoms is too low, by up to about half where that atom is much the lighter. Reactants and products are each at their lowest found, and apart, from runs that aren't among those timed here. For a metal complex that any cycle doses, a whole silane, H2, O2, O3 and N2O, that is only among the forms in which it lands from the gas. Free molecules and solids were relaxed in rev-vdW-DF2 too, in cells and meshes of their own, and each method has one cutoff for them and the slab. Atoms count as bonded within 1.22 times the sum of their covalent radii plus 0.1 Å, and hollows of different stacking aren't told apart.", "search": "The learned potential PET-MAD began 18 scans and 40 guesses with the bonds half made, and refined the lowest, which it also tried at 24 other places. Another learned potential climbed from 32 copies of the lowest tops. DFT tried 3 of the lowest paths, and a lower one may exist. Moves between sites and conformers are taken to be faster than the step. One calculator jumped between all these structures, which is the likely cause of any warning on its trajectory's energy.", "known_errors": ["Against 15 barriers of small molecules on Ru, Rh, Ir and NiAl, derived from measurements (three are those of functionals that match molecular beams, one of them RPBE), the mean absolute error was 0.41 eV (46% of the mean size) in rev-vdW-DF2, 0.50 (55%) in r²SCAN+rVV10, 0.35 (39%) in optB88-vdW and 0.16 (18%) in RPBE. On average rev-vdW-DF2 put the 7 from the gas 0.56 eV (77%) too low, the 5 splittings on the surface 0.29 eV (31%) too low and the 3 recombinations 0.28 eV (22%) too high. In rev-vdW-DF2, 29 differences between them of over 0.2 eV (0.87 on average) were 58% off, and 86% had the right sign. So rev-vdW-DF2 missed our pass mark (0.2 eV and 25%, with differences under 50% off and 85% right in sign). RPBE met it. Trends between faces are barely tested. No measured case had a halogen, a precursor or a large ligand, or was on Mo or a silicide.", "A random 162 steps were searched again on PET-MAD alone, about three times as hard and from another seed. In rev-vdW-DF2 its top was over 0.1 eV lower (about 14% of a typical barrier) in 24, and that much higher in 11. Only 10 of the lower ones were converged saddles that lead to the products, and those were at most 0.5 eV lower.", "As a test of the program alone, VASP made r²SCAN+rVV10 single points on the same structures for 1099 steps of smaller fragments without spin. Its barriers differed from our DFT code's by a mean 0.004 eV (0.6% of their mean size), and by at most 0.03."], "outcome": "The top is a saddle that was converged on DFT's forces, with a negative curvature along its mode. DFT relaxations from its two sides gave the structures before and after it. Those could stop at 0.05 eV/Å, so either may be a shelf and no true minimum. The Si–Br distance is already 3.02 Å in the minimum before this saddle, which is past what counts as a bond. ", "top_above_the_free_molecule_eV": {"rev-vdW-DF2": -2.81, "r²SCAN+rVV10": -2.61, "optB88-vdW": -2.84, "RPBE": -1.07, "range": "1.77 eV, 76% of their mean size (0.23 eV without RPBE)", "signs": "agree"}, "rates": {"about": "By transition-state theory, at kT/h over the highest in free energy of the top and the two sides, with no tunnelling, diffusion or count of equivalent paths. Where two fragments meet, a constant is per site, and is to be multiplied by both coverages. The adsorbate's atoms vibrate harmonically on a rigid slab, with imaginary modes and those under 50 cm⁻¹ raised to that, which understates the entropy of what is loosely bound.", "°C": [200, 300, 400], "backward": {"rev-vdW-DF2_zero_point_change_to_the_top_eV": -0.01, "rev-vdW-DF2_prefactor_over_the_top_at_300_°C_per_s": "1.8e+12", "log10_rate_constant_per_s": {"rev-vdW-DF2": [-2.0, 0.5, 2.3], "r²SCAN+rVV10": [-3.5, -0.8, 1.2], "optB88-vdW": [-2.3, 0.3, 2.1], "RPBE": [-4.0, -1.2, 0.8], "range": [2.0, 1.7, 1.5], "range_without_RPBE": [1.5, 1.3, 1.1]}}}, "in_rev-vdW-DF2": {"apart": {"Br*": "Br to 1 Ti", "SiBrI2*": "Si to 1 Si and 2 Ti; I to 1 Ti (×2)"}, "along_the_path": {"before": {"eV_against_the_top_on_the_structures_mesh": -0.1, "parting_Si2–Br3_Å": 3.02, "bonded": "Si to 1 Ti; Br to 1 Ti; I to 1 Si and 1 Ti; I to 1 Ti"}, "top": {"eV_against_the_top_on_the_structures_mesh": 0.0, "parting_Si2–Br3_Å": 3.73, "bonded": "Si to 1 Ti; Br to 1 Si and 2 Ti; I to 1 Si and 1 Ti; I to 1 Ti"}, "after": {"eV_against_the_top_on_the_structures_mesh": -0.78, "parting_Si2–Br3_Å": 6.63, "bonded": "Si to 1 Ti; Br to 1 Ti; I to 1 Si and 1 Ti; I to 1 Ti"}}, "at_the_top": {"bonds_to_the_slab_Å": {"Si2–Ti(s)": [2.61], "Br3–Si(s)": [2.72], "Br3–Ti(s)": [2.91, 3.13], "I4–Ti(s)": [2.94], "I4–Si(s)": [3.07], "I5–Ti(s)": [2.8]}, "own_bonds_Å": {"Br1–Si2": 2.28, "Si2–I4": 2.81, "Si2–I5": 2.67}, "bader_charge_e": -1.13, "bader_charges_e": {"Br1": -0.61, "Si2": 0.8, "Br3": -0.56, "I4": -0.36, "I5": -0.4}, "work_function_eV": {"clean": 4.38, "with_it": 4.87}, "d_band_centre_of_the_bonded_atoms_when_clean_eV": 1.02, "largest_move_of_a_slab_atom_Å": 0.29, "wavenumbers_cm-1": "31i 22 33 45 52 68 69 75 82 92 106 110 145 250 370", "structure_Å": "Br1 0.00 0.00 4.35; Si2 -0.37 -0.65 2.20; Br3 2.24 2.00 1.89; I4 0.95 -3.12 2.26; I5 -2.75 -1.79 2.63; Ti(s) 0.54 0.52 0.06; Si(s) 2.71 1.67 -0.76; Ti(s) 4.10 3.69 0.02; Ti(s) 1.43 -2.49 -0.57; Si(s) -0.84 -3.79 -0.14; Ti(s) -3.21 -2.71 0.02"}}, "notes": ["SiBr2I2* has no energy, as it relaxed to SiBr2* + 2 I*."], "doubts": ["Some of these results are doubtful; see the notes after them."], "notes_on_the_results": {"doubts": ["On PET-MAD the molecule broke as it landed in 92 of 112 tries, so it probably also has a faster way to split than this one."]}, "run_times": ["a search for a fragment's poses with the learned potential PET-MAD (77 atoms): 1,391 s on 16 vCPUs (Intel Xeon).", "a search for a step's saddles with the learned potential PET-MAD (77 atoms): 1,219 s on 16 vCPUs (AMD EPYC).", "rev-vdW-DF2 search for a saddle and its ends in our DFT code, with the learned potential PET-MAD choosing the steps, 6 runs (77 atoms): 248 to 839 s each on 16 vCPUs (AMD EPYC, Intel Xeon).", "rev-vdW-DF2 relaxation of a slab in our DFT code (72 atoms): 31 s on 16 vCPUs (AMD EPYC).", "rev-vdW-DF2 single point on a slab in our DFT code, with a search for lower electronic states, 3 runs (72 to 77 atoms): 14 to 344 s each on 16 vCPUs (AMD EPYC).", "r²SCAN+rVV10 single point on a slab in our DFT code, with a search for lower electronic states, 2 runs (72 to 77 atoms): 104 to 174 s each on 16 vCPUs (AMD EPYC, Intel Xeon).", "optB88-vdW single point on a slab in our DFT code, with a search for lower electronic states, 2 runs (72 to 77 atoms): 31 to 34 s each on 16 vCPUs (AMD EPYC).", "RPBE single point on a slab in our DFT code, with a search for lower electronic states, 2 runs (72 to 77 atoms): 22 to 40 s each on 16 vCPUs (AMD EPYC, Intel Xeon).", "searches for saddles and their ends with a learned potential, and not DFT (77 atoms): 26 s on one shared H100.", "rev-vdW-DF2 force constants of an adsorbate by finite differences in our DFT code (77 atoms): 1,714 s on 16 vCPUs (Intel Xeon)."]}